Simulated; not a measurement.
{"formula": "Nb5Cu", "space_group": "P4/mmm", "property": "optical response and colour of a metal", "method": {"name": "r²SCAN", "program": "dft", "known_error": "In our tests on 21 metals, its reflectance near 633 nm missed the measured one by 4 percentage points in the median, but by 19 to 28 in copper, TiN and AuAl₂, and in an earlier test by 38 in VN."}, "notes": ["The spectrum is that of independent particles, without local fields or spin–orbit coupling. The free electrons' damping isn't calculated, but taken as 0.1 eV. The transitions between bands are smeared by 0.1 eV, and their lifetimes, which would smooth peaks and dips, are left out.", "A reflectance is a flat surface's at normal incidence, and the colour is that of its mirror reflection in daylight. They and ε are means over polarisations. The film is free-standing and has that mean ε, and the sunlight is AM1.5G. The sphere is far smaller than the wavelength, and a value for a range is a mean over photon energy.", "The lowest plasmon is taken as the first energy at which ε₁ rises through zero with an ε₂ under 2, or under 5 if that zero is sharp. The strongest peak of energy loss can lie far higher. Over 8 eV ε₁ often grazes zero, so the plasmon can be many eV wide, and another zero could have counted. Its energy hasn't been tested against measurement."], "structure": {"cell": {"a": 3.329, "c": 9.186}, "sites": [["Nb", "1a", 0, 0, 0], ["Nb", "2g", 0, 0, 0.3472], ["Nb", "2h", 0.5, 0.5, 0.1773], ["Cu", "1d", 0.5, 0.5, 0.5]], "relaxed_in": "r²SCAN", "starting_structure": "a calculated one from the Alexandria database"}, "values": {"unscreened_plasma_energy_of_free_electrons_eV": 5.94, "least_unscreened_plasma_energy_over_polarisations_eV": 4.72, "polarisation_of_plasmon_and_onset": "across c", "lowest_plasmon_eV": 11.31, "interband_onset_eV": null, "reflectance_percent": {"450 nm": 57, "550 nm": 59, "633 nm": 64, "650 nm": 65}, "permittivity_at_633_nm": {"ε1": -8.4, "ε2": 24}, "interband_ε2": {"0.5 eV": 117, "0.75 eV": 73, "1 eV": 53, "1.25 eV": 39, "1.5 eV": 31, "2 eV": 23, "3 eV": 17, "5 eV": 15}, "plasmonic_quality_−ε1/ε2_at_633_nm": 0.36, "colour_CIELAB": {"L*": 82, "a*": 1, "b*": 3, "C*": 3}, "sunlight_absorbed_by_an_opaque_piece_percent": 32, "daylight_through_a_10_nm_film_percent": 19, "width_of_hyperbolic_range_eV": 0.0, "absorption_of_a_small_sphere_in_water_um2_per_um3": {"400 to 700 nm": 13, "700 to 1350 nm": 3.4}, "mean_interband_ε2_from_800_to_2500_nm": 58}, "ground_state": {"method": "r²SCAN", "program": "dft", "energy_above_hull_meV_per_atom": 50, "magnetic_order": "none"}, "notes_on_the_results": {"notes": ["The free electrons' plasma energy is 5.94 eV (6.5 across c and 4.7 along c). The plasmon is given for light polarised across c, where the crystal conducts best. With the transitions between bands, the lowest plasmon lies at 11.31 eV, where that polarisation's ε₁ rises through zero and ε₂, with the free electrons' part, is 1.1.", "For light polarised across c, the ε₂ of the transitions between bands is already over 1 at 0.3 eV, the lowest energy that is looked at, so no onset is given. A clear window, in which it stays under 1 just above the plasmon, is looked for only where the plasmon lies under 5 eV.", "At 633 nm, depending on the polarisation, it reflects 63% across c and 66% along c, a contrast of 3 points.", "The absorption of a small sphere of it in water has no strong, clear peak between 0.5 and 5 eV, but rises to 35 μm² per μm³ by 5 eV. The sphere's plasmon needs ε₁ near −3.5 and a small ε₂."]}, "run_times": {"this_property": ["r²SCAN single point with independent-particle optics (6 atoms, 588 k-points, 147-point k-mesh for the optics, 100 bands, k·p interpolation between the k-points): 50 s on 4 vCPUs (AMD EPYC)."]}}